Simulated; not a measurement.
{"formula": "Ba2Au3AlGe4", "space_group": "P-4m2", "property": "Mössbauer parameters", "of": {"nucleus": "197Au"}, "method": {"name": "r²SCAN", "program": "dft", "known_error": "Those of linear gold(I) were 11 to 38% too small, and those of square-planar gold(III) up to 1.9 mm/s off, most of all where the measured one is near zero."}, "notes": ["Spin–orbit coupling is left out, which can move the gradients at and beside Au. In our tests it moved some heavy elements' by next to nothing, and Bi's in Bi₂Se₃ by over half.", "The line was fitted to shifts from −1.47 to +2.45 mm/s, so one outside that range may be further off."], "caution": "Some of these results are doubtful; see the notes after them.", "values": {"sites": {"Au1": {"isomer_shift_mm_per_s": null, "quadrupole_splitting_mm_per_s": -0.98, "Vzz_1e21_V_per_m2": -9.23, "asymmetry": 0, "Vzz_axis": "along c"}, "Au2": {"isomer_shift_mm_per_s": null, "quadrupole_splitting_mm_per_s": -0.66, "Vzz_1e21_V_per_m2": -6.21, "asymmetry": 0.01, "Vzz_axis": "along c (towards a neighbouring Ge)"}}}, "structure": {"cell": {"a": 4.537, "c": 10.96}, "sites": [["Ba", "2g", 0, 0.5, 0.2538], ["Au", "1a", 0, 0, 0], ["Au", "2g", 0, 0.5, 0.625], ["Al", "1b", 0.5, 0.5, 0], ["Ge", "1c", 0.5, 0.5, 0.5], ["Ge", "1d", 0, 0, 0.5], ["Ge", "2g", 0, 0.5, 0.8671]], "relaxed_in": "r²SCAN", "starting_structure": "a calculated one from the Alexandria database"}, "ground_state": {"method": "r²SCAN", "program": "dft", "energy_above_hull_meV_per_atom": 56, "magnetic_order": "none"}, "notes_on_the_results": {"notes": ["The parameters are for atoms at rest. Velocities are for the γ ray of 77.3 keV. The splitting has the sign of eQVzz, for the ground level's tabulated quadrupole moment Q of +547 mb (Stone, IAEA, INDC(NDS)-0833, 2021). A site's number counts its element's sites in the structure's order.", "At Au1 the isomer shift comes out as +2.37 mm/s.", "At Au2 the isomer shift comes out as +3.51 mm/s.", "At Au2, a coarser mesh of k-points changes the quadrupole splitting by 0.04 mm/s.", "By Löwdin's projections in the DFT code, Au1's d orbitals hold 9.61 electrons, and dxy + dx²−y² − (dxz + dyz)/2 − dz² is 0.00, with z along the axis of Vzz; Au2's d orbitals hold 9.54 electrons, and dxy + dx²−y² − (dxz + dyz)/2 − dz² is −0.02, with z along the axis of Vzz. These counts move charge from anions to cations, so they compare only between sites with like neighbours, and to about 0.03 electron. A positive imbalance makes Vzz more positive, but uneven p orbitals, which aren't counted, often outweigh it.", "The isomer shift is against a source in Pt, from the density at the nucleus by a straight line that is fitted to the measured shifts of 12 sites. It misses those by nearly a fifth of their range, so the shift isn't given as a value."]}, "run_times": {"this_property": ["r²SCAN single point with electric field gradients (10 atoms, 1,690 k-points): 2.8 min on 4 vCPUs (Intel Xeon).", "r²SCAN single point with electric field gradients on a coarser k-mesh as a check (10 atoms, 784 k-points): 2.4 min on 4 vCPUs (Intel Xeon).", "r²SCAN single point (10 atoms, 384 k-points): 31 s on 4 vCPUs (AMD EPYC).", "Together these used 23 vCPU-minutes."]}}